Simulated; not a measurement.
{"formula": "NaBiMnCl6", "space_group": "P-31c", "property": "electric field gradients and quadrupole couplings", "method": {"name": "r²SCAN+U+rVV10 (U = 1.7 eV on Mn)", "program": "dft", "known_error": "In our tests on 74 crystals, none a known magnet or with a U, 83 quadrupole couplings lay typically 10% from the measured ones, but small ones can be far off, and in four salts with nearly degenerate d orbitals Fe's Mössbauer splittings were mostly 1.6 to 3 times too large."}, "notes": ["The gradients are for atoms at rest. Vzz is the tensor's principal value of largest size. A coupling is the size of eQVzz/h, for the isotope's tabulated quadrupole moment Q (Stone, IAEA, INDC(NDS)-0833, 2021, and for Bi arXiv:2503.19488). The gradients are calculated with harder PAW data than usual, which can change the gradients at elements other than Bi by about a tenth.", "Spin–orbit coupling is left out, which can move the gradients at and beside Bi. In our tests it moved some heavy elements' by next to nothing, and Bi's in Bi₂Se₃ by over half.", "The gradients are those of the magnetic state, whose order, uneven filling of the orbitals or slight distortion can give a site a gradient or an asymmetry that the structure's symmetry forbids. Where it makes a site's atoms differ, the largest is given. An NQR line leaves out the hyperfine field of that order, which would split it.", "The remaining notes are on the crystal's structure and ground state.", "In our tests on five chlorides and bromides, the gap in r²SCAN with a U was up to 1.5 eV too narrow.", "With spin–orbit coupling a gap in r²SCAN+U+rVV10 is usually too narrow, so it needn't be nearer the real one than the gap without.", "r²SCAN+U+rVV10 can choose the wrong magnetic order, or give one to a crystal that really has none."], "caution": "The crystal's structure or ground state is in some doubt; see the notes after the results.", "structure": {"cell": {"a": 6.705, "c": 12.001}, "sites": [["Na", "2b", 0, 0, 0], ["Bi", "2c", "1/3", "2/3", 0.25], ["Mn", "2d", "2/3", "1/3", 0.25], ["Cl", "12i", 0.0203, 0.3602, 0.6277]], "relaxed_in": "r²SCAN+U+rVV10 (U = 1.7 eV on Mn)", "starting_structure": "a calculated one from the Alexandria database"}, "values": {"sites": {"Na": {"Vzz_1e21_V_per_m2": 0.028, "asymmetry": 0.0, "isotope": "23Na", "quadrupole_coupling_size_MHz": 0.07, "highest_NQR_line_MHz": 0.035}, "Bi": {"Vzz_1e21_V_per_m2": 4.42, "asymmetry": 0.0, "Vzz_axis": "along c", "isotope": "209Bi", "quadrupole_coupling_size_MHz": 45.1, "highest_NQR_line_MHz": 7.52}, "Mn": {"Vzz_1e21_V_per_m2": 0.05, "asymmetry": 0.0, "isotope": "55Mn", "quadrupole_coupling_size_MHz": 0.402, "highest_NQR_line_MHz": 0.121}, "Cl": {"Vzz_1e21_V_per_m2": -8.8, "asymmetry": 0.65, "isotope": "35Cl", "quadrupole_coupling_size_MHz": 17.4, "highest_NQR_line_MHz": 9.28}}}, "ground_state": {"method": "r²SCAN+U+rVV10", "program": "dft", "energy_above_hull_meV_per_atom": 0, "magnetic_order": "antiferromagnetic", "kind_of_order_is_decided_in_this_method": false}, "notes_on_the_results": {"notes": ["By Löwdin's projections, Bi's p orbital along the axis of Vzz holds 0.59 electrons, and the two across it 0.61 each on average. These counts move charge from anions to cations, so they compare only between sites with like neighbours, and to about 0.03 electron. In our tests an imbalance of under 0.2 electron followed the gradient poorly.", "The remaining notes are on the crystal's structure and ground state.", "The magnetic order is undecided, since the lowest states are too close to rank with confidence.", "The gap depends on the order: in r²SCAN+U+rVV10 and on the same k-points, another state, with a net moment of 5.0 μB per formula unit, has a gap that is 0.06 eV narrower."]}, "run_times": {"this_property": ["r²SCAN+U+rVV10 single point with electric field gradients (18 atoms, 108 k-points, spin-polarised, 800 eV cutoff): 44 s on 16 vCPUs (AMD EPYC).", "r²SCAN+U+rVV10 single point (18 atoms, 108 k-points, spin-polarised): 29 s on 16 vCPUs (AMD EPYC).", "Together these used 19 vCPU-minutes."]}}